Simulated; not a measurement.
{"series": "In adatoms on Si(111), with different endings", "what_changes": "the surface's ending", "about": "These values are gathered from the members' own records, and the series may have further members that aren't given here. A pair of members is compared in the methods that have both. The methods disagree on it if two put it in opposite orders, each by more than any stated margin, and it's otherwise too close to tell if one is within that margin. Signs are counted likewise. A percentage is null where the mean size is within the margin. Agreement between methods doesn't show that they're right.", "quantities": [{"quantity": "adsorption energy, in eV", "methods_and_checks": ["Plane-wave PAW in the DFT code. Sites and paths were searched on a learned potential that was corrected to each member's first method, and were converged in every semilocal one, while any hybrid's values are single points. An adsorption energy is from the clean slab and the free atom, and is negative where the atom binds. Against 26 measured adsorption energies of metal atoms, nearly all on metals, r²SCAN+rVV10's median error is 26% (0.53 eV; always guessing the measured median gives 15%), and it binds too strongly in 21. That misses our mark of 10%."], "members": [{"member": "Si(111), with one CH₃ on each top Si atom", "note": "Its own record lists a doubt. The search's lowest site opens no bond of the surface's caps. A separate start, with the atom inside one of the surface's bonds to H, ended with one C–H bond open, 0.73 eV higher in r²SCAN+rVV10. That is only a local minimum, and other such structures, which can be far lower, weren't sought.", "r²SCAN+rVV10": -0.275, "rev-vdW-DF2": -0.25, "PBEsol": -0.222, "HSE06+D3(BJ)": -0.386}, {"member": "Si(111), with one Cl on each top Si atom", "note": "Its own record lists a doubt.", "r²SCAN+rVV10": -1.558, "rev-vdW-DF2": -1.593, "PBEsol": -1.775, "HSE06+D3(BJ)": -1.608}, {"member": "Si(111), with one F on each top Si atom", "note": "Its own record lists a doubt.", "r²SCAN+rVV10": -1.673, "rev-vdW-DF2": -1.75, "PBEsol": -1.842, "HSE06+D3(BJ)": -1.73}, {"member": "Si(111), with one H on each top Si atom", "note": "Its own record lists a doubt. The search's lowest site opens no bond of the surface's caps. A separate start, with the atom inside one of the surface's bonds to H, ended with one Si–H bond open, 0.21 eV higher in r²SCAN+rVV10. That is only a local minimum, and other such structures, which can be far lower, weren't sought.", "r²SCAN+rVV10": -0.76, "rev-vdW-DF2": -0.787, "PBEsol": -1.095, "HSE06+D3(BJ)": -0.953}], "agreement": {"margin": 0.02, "all methods": {"on_each_member's_sign": {"agree": 4, "disagree": 0}, "on_each_pair's_order": {"agree": 6, "disagree": 0}}, "rev-vdW-DF2 against r²SCAN+rVV10": {"on_each_member's_sign": {"agree": 4, "disagree": 0}, "on_each_pair's_order": {"agree": 6, "disagree": 0}, "mean_difference": -0.0285, "mean_absolute_difference_as_percent_of_the_mean_size": 3.8, "mean_absolute_difference_in_changes_between_members_as_percent_of_their_mean_size": 6.3}, "PBEsol against r²SCAN+rVV10": {"on_each_member's_sign": {"agree": 4, "disagree": 0}, "on_each_pair's_order": {"agree": 6, "disagree": 0}, "mean_difference": -0.167, "mean_absolute_difference_as_percent_of_the_mean_size": 18.1, "mean_absolute_difference_in_changes_between_members_as_percent_of_their_mean_size": 24.3}, "HSE06+D3(BJ) against r²SCAN+rVV10": {"on_each_member's_sign": {"agree": 4, "disagree": 0}, "on_each_pair's_order": {"agree": 6, "disagree": 0}, "mean_difference": -0.103, "mean_absolute_difference_as_percent_of_the_mean_size": 9.6, "mean_absolute_difference_in_changes_between_members_as_percent_of_their_mean_size": 9.7}}}, {"quantity": "barrier for hopping, in the easiest direction, in eV", "methods_and_checks": ["Plane-wave PAW in the DFT code. Sites and paths were searched on a learned potential that was corrected to each member's first method, and were converged in every semilocal one, while any hybrid's values are single points. A barrier for hopping is the highest saddle on the lowest route that was found from the adatom's lowest site to a copy of it, less that site's energy. On flat faces, mostly of metals, r²SCAN+rVV10's barriers have a median error of 26% against 87 measurements, which misses our mark of 20%. Only 9 of them weren't on metals."], "members": [{"member": "Si(111), with one Cl on each top Si atom", "note": "Its own record lists a doubt.", "r²SCAN+rVV10": 0.125, "rev-vdW-DF2": 0.113, "PBEsol": 0.134, "HSE06": 0.115}, {"member": "Si(111), with one F on each top Si atom", "note": "Its own record lists a doubt.", "r²SCAN+rVV10": 0.115, "rev-vdW-DF2": 0.096, "PBEsol": 0.121, "HSE06": 0.087}, {"member": "Si(111), with one H on each top Si atom", "note": "Its own record lists a doubt. The search's lowest site opens no bond of the surface's caps. A separate start, with the atom inside one of the surface's bonds to H, ended with one Si–H bond open, 0.21 eV higher in r²SCAN+rVV10. That is only a local minimum, and other such structures, which can be far lower, weren't sought.", "r²SCAN+rVV10": 0.091, "rev-vdW-DF2": 0.077, "PBEsol": 0.118, "HSE06": 0.121}], "agreement": {"margin": 0.02, "all methods": {"on_each_member's_sign": {"agree": 3, "disagree": 0}, "on_each_pair's_order": {"agree": 0, "disagree": 1, "too_close_to_tell": 2}}, "rev-vdW-DF2 against r²SCAN+rVV10": {"on_each_member's_sign": {"agree": 3, "disagree": 0}, "on_each_pair's_order": {"agree": 1, "disagree": 0, "too_close_to_tell": 2}, "mean_difference": -0.015, "mean_absolute_difference_as_percent_of_the_mean_size": 13.6, "mean_absolute_difference_in_changes_between_members_as_percent_of_their_mean_size": 20.6}, "PBEsol against r²SCAN+rVV10": {"on_each_member's_sign": {"agree": 3, "disagree": 0}, "on_each_pair's_order": {"agree": 0, "disagree": 0, "too_close_to_tell": 3}, "mean_difference": 0.014, "mean_absolute_difference_as_percent_of_the_mean_size": 12.7, "mean_absolute_difference_in_changes_between_members_as_percent_of_their_mean_size": 61.8}, "HSE06 against r²SCAN+rVV10": {"on_each_member's_sign": {"agree": 3, "disagree": 0}, "on_each_pair's_order": {"agree": 0, "disagree": 1, "too_close_to_tell": 2}, "mean_difference": -0.00267, "mean_absolute_difference_as_percent_of_the_mean_size": 20.5, "mean_absolute_difference_in_changes_between_members_as_percent_of_their_mean_size": 170.6}}}]}